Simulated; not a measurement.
{"formula": "ZrPSe", "space_group": "Immm", "property": "relaxed structure and formation energy", "method": {"name": "r²SCAN", "program": "dft", "known_error": "On compounds other than oxides and halides in our tests, it missed measured formation enthalpies by 0.06 eV per atom and volumes by 1.6% on average. Its competing phases and elements may have used any of our builds. Put on one zero, their energies agreed within 0.13 meV per atom in nine of ten, but about one magnetic run in fifty ended in another state."}, "notes": ["A learned potential took the relaxation's first steps, and DFT finished it. No distortion of lower symmetry was looked for, except any that an order of spins or orbitals brings, so the crystal may be unstable against one.", "The hull is built from a list of measured and predicted phases of these elements, in the same method. Most of those were relaxed by a learned potential and then loosely by DFT, which in a few left the potential's cell as it was.", "In our tests the cohesive energies of 22 transition metals missed by 0.4 eV per atom on average, and a compound carries its elements' errors in proportion.", "The states at the Fermi level are averaged over about 0.1 eV.", "Our list of phases has no other structure of this formula, so none was compared."], "values": {"formation_energy_eV_per_atom": -1.305, "energy_above_hull_meV_per_atom": 26, "cohesive_energy_eV_per_atom": 5.17, "band_gap_eV": 0.0, "states_at_fermi_level_per_eV_per_atom": 0.12, "unenhanced_sommerfeld_coefficient_mJ_per_K2_per_mol_of_atoms": 0.29, "density_g_per_cm3": 5.74, "volume_Å3_per_atom": 19.39, "magnetic_order": "none", "dimensions_of_bonding": 3, "is_polar": false, "nearest_neighbours_Å": {"P–P": 2.3, "Zr–Se": 2.75}, "neighbours": {"Zr": "4 Se at 2.75 Å, 4 P at 2.79 Å and 1 Zr at 3.25 Å", "P": "2 P at 2.30 and 2.74 Å and 4 Zr at 2.79 Å", "Se": "4 Zr at 2.75 Å"}, "lowest_mixture_of_other_formulas": [{"formula": "ZrP2", "space_group": "Pnma", "share_of_atoms": 0.5, "formation_energy_eV_per_atom": -1.085, "structure_is_from": "the Materials Project"}, {"formula": "ZrSe2", "space_group": "P-3m1", "share_of_atoms": 0.5, "formation_energy_eV_per_atom": -1.577, "structure_is_from": "the Materials Project"}], "energy_above_that_mixture_meV_per_atom": 26}, "structure": {"cell": {"a": 3.601, "b": 5.04, "c": 12.818}, "sites": [["Zr", "4i", 0, 0, 0.3734], ["P", "4g", 0, 0.2278, 0], ["Se", "4j", 0.5, 0, 0.2116]], "relaxed_in": "r²SCAN", "before_relaxation": {"source": "a calculated one from the Alexandria database", "space_group": "Immm", "cell": {"a": 3.58, "b": 5.057, "c": 12.898}, "sites": [["Zr", "4i", 0, 0, 0.3744], ["P", "4g", 0, 0.228, 0], ["Se", "4j", 0.5, 0, 0.2108]]}}, "notes_on_the_results": {"notes": ["Through its 4 P and 4 Se, Zr shares faces with 3 Zr, edges with 6 Zr, and corners with 2 Zr.", "The formation energy is relative to ω-Zr (lower in r²SCAN than its usual form), black P (measured enthalpies usually start from red P or else from white P, which lies higher) and trigonal Se.", "No lower state came from starting with parallel spins.", "It has no gap, as the valence and conduction bands overlap, by at least 0.26 eV."]}, "run_times": {"relaxation_and_ground_state": ["The learned potential PET-MAD, first guess at the structure, which DFT may not use (6 atoms): 15 s on 4 vCPUs (AMD EPYC).", "r²SCAN single point, 5 runs (6 atoms): from 8 s (80 k-points, spin-polarised) to 12 s (800 k-points) on 4 vCPUs (AMD EPYC), summing to 46 s.", "r²SCAN relaxation (6 atoms, 320 k-points, 6 steps): 16 s on 4 vCPUs (AMD EPYC).", "r²SCAN single point with band energies, 2 runs (6 atoms, 384 k-points): 9 s (bands at 340 k-points) and 11 s (bands at 980 k-points) on 16 vCPUs (AMD EPYC).", "r²SCAN single point with band energies, 2 runs (6 atoms, 384 k-points): 8 s (bands at 15 k-points) and 10 s (bands at 23 k-points) on 4 vCPUs (AMD EPYC).", "Together these used 12 vCPU-minutes."]}}